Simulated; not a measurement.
{"property": "core-level binding energies and their shifts (XPS)", "surface": "hydroxylated monoclinic HfO₂(-111), with 2.3 terminal OH and 2.3 bridging OH per nm²", "species": "What this step leaves on the surface.", "step": "Co-reactant's ligand exchange, on hydroxylated monoclinic HfO₂(-111), with 2.3 terminal OH and 2.3 bridging OH per nm²: first Hf(NEt₂)₄ binds at O–H and loses NEt₂ as HNEt₂; and in this step H₂O replaces the grafted group's NEt₂ with OH, releasing HNEt₂", "equation": "O–Hf(NEt₂)₃* + H₂O → O–Hf(NEt₂)₂(OH)* + HNEt₂", "notation": "A star marks what is bound to the surface. The atoms before a grafted atom count the surface's hydrogens that its ligands have taken, and it may be bonded to more. NEt₂ is diethylamido.", "molecules": ["Hf(NEt₂)₄, tetrakis(diethylamido)hafnium", "H₂O, water", "HNEt₂, diethylamine"], "structure_from": "r²SCAN+rVV10 in our DFT code relaxed it, after a search with a learned potential. In that functional the step's energy is -1.17 eV, where a negative one is downhill. That doesn't show that the step occurs, and the product may have lower forms.", "series": ["Core levels after a step on several surfaces: first Hf(NEt₂)₄ binds at X–H and loses NEt₂ as HNEt₂; and in this step H₂O replaces the grafted group's NEt₂ with OH, releasing HNEt₂, changing the surface", "Core levels after a step on hydroxylated monoclinic HfO₂(-111), with 2.3 terminal OH and 2.3 bridging OH per nm²: first HfL₄ binds at O–H and loses L as HL; and in this step H₂O replaces the grafted group's L with OH, releasing HL, changing the ligand L"], "slab": "The slab was cut from the bulk crystal, with 3 trilayers, of which the lowest is held. Water was split on it, at places that were sought with the learned potential PET-MAD and ranked in r²SCAN+rVV10. Its back has the same ending, which is held too. Here its cell has 79 O, 37 Hf, 32 H, 8 C and 2 N in all, on 1.31 nm², which makes 0.76 of the added species per nm². A terminal OH can lean over to bridge two Hf at almost no change of energy, so an adsorbate can move it. On the like face of ZrO₂ every OH is bridging.", "definition": "A binding energy is the energy that takes one electron out of that atom's core shell, with the other electrons relaxed and the nuclei held, as in the main line of an X-ray photoelectron spectrum (XPS). It counts from the clean face's vacuum level, with the substrate's own lines held where they are on the clean face, as spectra are aligned in practice. A measured spectrum counts from the sample's Fermi level, and so lies several eV lower, so it's the distances between the lines here, the substrate's included, that compare with one. A shift is this line less the other, so that a positive one is a higher binding energy. Its initial-state part is the change in the depth of the shell's Kohn–Sham level without a hole, and its final-state part is the rest, which is negative where the hole is better screened. Satellites, multiplets and vibrations are left out.", "method": "Plane-wave PAW DFT in VASP 6.6.1, in r²SCAN, HSE06 and PBEsol, all on that one structure, with a cutoff of 450 eV, real-space projectors, Gaussian smearing of 0.05 eV, the Γ point, and the Coulomb kernel cut off across the vacuum. The PAW files are O, Hf_sv_GW, H, C and N_GW. Each energy is the difference of two self-consistent total energies, with and without the hole (ΔSCF). The hole is spherical and has no spin, and the rest of the core is frozen. The runs have no spin. The electron leaves the slab. Our own classical correction turns the thin slab, with a hole in every cell, into a thick solid with one hole. It treats the hole as a charge in a layered dielectric (after Komsa and Pasquarello, Phys. Rev. Lett. 110, 095505, 2013), whose permittivity is the slab's own answer to a field in r²SCAN. With a hole the bands' fillings are held, with few or no empty bands, so VASP's warnings of too few bands and of their order are expected. The energy is minimised until a step gains under 3 meV, or for at most 16 steps (twice, if those still gain over 30), in PBEsol from the ground state's orbitals, and then in each other functional from the last one's. That aims at the state which grows out of the ground state, though where the hole pulls an empty level down, electrons can drift into it. Charges are Bader's, from critic2, and count the hole's own. They're only a rough guide to a shift, since a hole makes its atom's basin swell, and the border between two atoms of one element moves easily. So a species' gain of Bader electrons overstates what the hole draws from the slab, most of all where its atom is bonded to the surface. A bond here is a distance within about 0.4 Å of the sum of two covalent radii.", "scale": "The calculation gives only differences, so each functional is made to match one measured line of each element, which no shift depends on: Hf 4f7/2 at 14.2 eV from the Fermi level in hafnium (as given by the X-Ray Data Booklet), with HSE06 made to match r²SCAN on HfCl4 gas instead; O 1s at 539.9 eV in H2O gas (as given by Ozaki et al., 2016); N 1s at 405.52 eV in NH3 gas (as given by Jana and Herbert, 2023); C 1s at 290.84 eV in CH4 gas (as given by Wang and Chong, 2025). ", "known_errors": "Our lab check was on OH, water and small molecules on oxides, half of them on TiO₂. r²SCAN missed 14 measured shifts between two lines of one element in one sample by 0.30 eV on average, or 11% of their mean size (HSE06 by 0.31 eV and PBEsol by 0.29 eV), and by 1.1 at most, and had the right sign in 14 of the 14 of 0.2 eV or more. It missed 4 distances between lines of unlike elements by 0.34 eV on average, or 0.16% (HSE06 by 0.26 eV and PBEsol by 0.53 eV), and by 0.5 at most. That met our own marks. It had no case like this one, with such a species on this sort of substrate, so these values' errors may be larger. A transition metal's own line in a compound is less sure: r²SCAN missed 6 measured shifts of Ti, Cr, Fe and Co between gases by 0.45 eV on average, or 18% (HSE06 by 0.30 eV). The scale of Hf is set in a metallic crystal, and carries over to other materials less well. On such scales r²SCAN's binding energies of gases were off from measurements by -0.1 to +0.1 eV for Sn, -1.2 to -0.3 eV for Ti, -1.1 to -0.3 eV for Cr, +0.3 to +0.4 eV for Fe and +0.2 to +0.9 eV for Co (at most 0.3%), and no other element was tested. A distance between such a line and another element's has that error too, and shifts between like compounds should be surer. On the molecules by which we chose the PAW files, r²SCAN's shifts differed on average from those of all-electron PySCF, whose whole core relaxes, by 0.04 eV for Hf (2%; 3 molecules; 0.25 eV in the final-state part alone), 0.03 eV for O (2%; 8 molecules; 0.05 eV in the final-state part alone), 0.04 eV for N (1%; 8 molecules; 0.02 eV in the final-state part alone) and 0.05 eV for C (1%; 10 molecules; 0.03 eV in the final-state part alone). In tests on a few insulators and semiconductors, a line moved by 0.03 eV on average and 0.16 at most with the holes twice as far apart, at the same coverage (21 holes, in PBEsol); by 0.03 eV on average and 0.10 at most with a thicker slab (9 holes, in PBEsol); by 0.01 eV on average and 0.08 at most with a finer k-mesh (15 holes, in PBEsol); by 0.03 eV on average and 0.13 at most with a cutoff of 600 eV and exact projectors (9 holes, in r²SCAN). Between our thin slabs of one compound, the distance of the substrate's own lines from each other varies by up to about 0.4 eV (0.7 in SrTiO₃). No shift of a surface species from a free molecule was checked against measurements, and such a one also has the error of the face's vacuum level. The lines are for this coverage, and include the field of the species in the other cells. In three PBEsol tests outside metals, a quarter of the coverage moved a line by 0.14 to 0.37 eV, or 14 to 27% of the species' change to the vacuum level. A line also depends on its structure: bonds 0.02 Å shorter moved one molecule's Hf 4f by 0.22 eV.", "substrate": {"about": "Its own lines are of a hole on one atom near the clean slab's middle, which is only 5 Å under its outermost atoms, moved by their initial-state shifts to the mean of that element's atoms there.", "binding_energy_eV": {"Hf 4f7/2": {"r²SCAN": 21.33, "HSE06": 21.31, "PBEsol": 20.97}, "O 1s": {"r²SCAN": 535.2, "HSE06": 535.2, "PBEsol": 535.35}}, "standard_deviation_of_those_atoms'_levels_in_r²SCAN_eV": {"Hf": 0.05, "O": 0.21}, "electronic_permittivity_in_the_slab's_middle_in_r²SCAN": 4.5, "change_of_the_vacuum_level_from_the_clean_face's_in_r²SCAN_eV": -0.66}, "lines": [{"line": "Hf 4f7/2", "atom": "Hf1", "which_is": "Hf in C8H21HfN2O, bonded to 2 N and O, and to 2 O of the surface", "atoms_like_it_with_itself": 1, "bond_lengths_ang": {"N": [2.05, 2.19], "O": [2.06], "surface O": [1.92, 2.2]}, "height_over_the_clean_face's_outermost_heavy_atom_ang": 0.8, "binding_energy_eV": {"r²SCAN": 20.89, "HSE06": 20.89, "PBEsol": 20.57}, "shifts": [{"from": "the substrate's own line", "eV": {"r²SCAN": -0.44, "HSE06": -0.42, "PBEsol": -0.4}, "initial-state_part_in_r²SCAN_eV": -0.54, "final-state_part_in_r²SCAN_eV": 0.1}, {"from": "free Hf(NEt2)4's Hf bonded to 4 N", "eV": {"r²SCAN": 0.84, "HSE06": 0.84, "PBEsol": 0.79}, "initial-state_part_in_r²SCAN_eV": 1.48, "final-state_part_in_r²SCAN_eV": -0.64}], "in_r²SCAN": {"bader_charge_without_and_with_the_hole_e": [2.47, 2.54], "species'_gain_of_bader_electrons_with_the_hole": 0.38, "correction_for_the_hole's_images_already_included_eV": 2.78}}, {"line": "O 1s", "atom": "O2", "which_is": "O in C8H21HfN2O, bonded to H and Hf, and to Hf of the surface", "atoms_like_it_with_itself": 1, "bond_lengths_ang": {"H": [0.97], "Hf": [2.06], "surface Hf": [2.19]}, "hydrogen_bonds": ["donated to O, 2.21 Å from the H"], "height_over_the_clean_face's_outermost_heavy_atom_ang": 0.3, "binding_energy_eV": {"r²SCAN": 536.7, "HSE06": 536.71, "PBEsol": 536.69}, "shifts": [{"from": "the substrate's own line", "eV": {"r²SCAN": 1.5, "HSE06": 1.51, "PBEsol": 1.34}, "initial-state_part_in_r²SCAN_eV": 0.52, "final-state_part_in_r²SCAN_eV": 0.98}, {"from": "free H2O's O bonded to 2 H", "eV": {"r²SCAN": -3.2, "HSE06": -3.19, "PBEsol": -3.21}, "initial-state_part_in_r²SCAN_eV": 0.15, "final-state_part_in_r²SCAN_eV": -3.35}], "in_r²SCAN": {"bader_charge_without_and_with_the_hole_e": [-1.34, -0.83], "species'_gain_of_bader_electrons_with_the_hole": 0.22, "correction_for_the_hole's_images_already_included_eV": 2.67}}, {"line": "N 1s", "atom": "N3", "which_is": "N in C8H21HfN2O, bonded to 2 C and Hf, and to Hf of the surface", "atoms_like_it_with_itself": 1, "bond_lengths_ang": {"C": [1.49, 1.5], "Hf": [2.19], "surface Hf": [2.46]}, "height_over_the_clean_face's_outermost_heavy_atom_ang": 0.8, "binding_energy_eV": {"r²SCAN": 403.01, "HSE06": 403.13, "PBEsol": 403.16}, "shifts": [{"from": "free Hf(NEt2)4's N bonded to 2 C and Hf", "eV": {"r²SCAN": 0.46, "HSE06": 0.52, "PBEsol": 0.42}, "initial-state_part_in_r²SCAN_eV": 1.4, "final-state_part_in_r²SCAN_eV": -0.94}], "in_r²SCAN": {"bader_charge_without_and_with_the_hole_e": [-1.3, -1.21], "species'_gain_of_bader_electrons_with_the_hole": 0.21, "correction_for_the_hole's_images_already_included_eV": 2.77}}, {"line": "C 1s", "atom": "C4", "which_is": "C in C8H21HfN2O, bonded to 2 H, N and C", "atoms_like_it_with_itself": 4, "bond_lengths_ang": {"H": [1.1, 1.1], "N": [1.45], "C": [1.52]}, "height_over_the_clean_face's_outermost_heavy_atom_ang": 3.7, "binding_energy_eV": {"r²SCAN": 290.72, "HSE06": 290.76, "PBEsol": 290.72}, "shifts": [{"from": "free Hf(NEt2)4's C bonded to 2 H, N and C (the mean of 8 such atoms, at 290.67 eV in r²SCAN, which lie from 290.57 to 290.90)", "eV": {"r²SCAN": 0.05, "HSE06": 0.05, "PBEsol": 0.04}, "initial-state_part_in_r²SCAN_eV": 0.6, "final-state_part_in_r²SCAN_eV": -0.55}], "in_r²SCAN": {"bader_charge_without_and_with_the_hole_e": [0.43, -0.72], "species'_gain_of_bader_electrons_with_the_hole": 0.14, "range_of_the_like_atoms'_initial-state_shifts_from_this_one_eV": [-0.02, 0.37], "correction_for_the_hole's_images_already_included_eV": 3.1}}, {"line": "N 1s", "atom": "N5", "which_is": "N in C8H21HfN2O, bonded to 2 C and Hf", "atoms_like_it_with_itself": 1, "bond_lengths_ang": {"C": [1.45, 1.46], "Hf": [2.05]}, "height_over_the_clean_face's_outermost_heavy_atom_ang": 2.8, "binding_energy_eV": {"r²SCAN": 402.57, "HSE06": 402.63, "PBEsol": 402.74}, "shifts": [{"from": "free Hf(NEt2)4's N bonded to 2 C and Hf", "eV": {"r²SCAN": 0.02, "HSE06": 0.01, "PBEsol": 0.01}, "initial-state_part_in_r²SCAN_eV": 0.72, "final-state_part_in_r²SCAN_eV": -0.7}], "in_r²SCAN": {"bader_charge_without_and_with_the_hole_e": [-1.31, -1.21], "species'_gain_of_bader_electrons_with_the_hole": 0.2, "correction_for_the_hole's_images_already_included_eV": 2.98}}, {"line": "C 1s", "atom": "C6", "which_is": "C in C8H21HfN2O, bonded to 3 H and C", "atoms_like_it_with_itself": 4, "bond_lengths_ang": {"H": [1.09, 1.09, 1.09], "C": [1.52]}, "height_over_the_clean_face's_outermost_heavy_atom_ang": 1.9, "binding_energy_eV": {"r²SCAN": 289.69, "HSE06": 289.73, "PBEsol": 289.66}, "shifts": [{"from": "free Hf(NEt2)4's C bonded to 3 H and C", "eV": {"r²SCAN": -0.29, "HSE06": -0.27, "PBEsol": -0.32}, "initial-state_part_in_r²SCAN_eV": 0.56, "final-state_part_in_r²SCAN_eV": -0.85}], "in_r²SCAN": {"bader_charge_without_and_with_the_hole_e": [0.09, -1.08], "species'_gain_of_bader_electrons_with_the_hole": 0.11, "range_of_the_like_atoms'_initial-state_shifts_from_this_one_eV": [-0.02, 0.19], "correction_for_the_hole's_images_already_included_eV": 2.86}}, {"line": "Hf 4f7/2", "atom": "Hf7", "which_is": "surface Hf bonded to 6 O, and to O of the species", "atoms_like_it_with_itself": 1, "bond_lengths_ang": {"O": [2.04, 2.1, 2.1, 2.14, 2.2, 2.26], "species O": [2.19]}, "height_over_the_clean_face's_outermost_heavy_atom_ang": -1.9, "binding_energy_eV": {"r²SCAN": 21.31, "HSE06": 21.31, "PBEsol": 20.93}, "shifts": [{"from": "the substrate's own line", "eV": {"r²SCAN": -0.02, "HSE06": 0.01, "PBEsol": -0.04}, "initial-state_part_in_r²SCAN_eV": -0.08, "final-state_part_in_r²SCAN_eV": 0.06}], "in_r²SCAN": {"bader_charge_without_and_with_the_hole_e": [2.66, 2.81], "correction_for_the_hole's_images_already_included_eV": 2.49}}, {"line": "O 1s", "atom": "O8", "which_is": "surface O bonded to 3 Hf, and to Hf of the species", "atoms_like_it_with_itself": 1, "bond_lengths_ang": {"Hf": [2.2, 2.2, 2.23], "species Hf": [2.2]}, "height_over_the_clean_face's_outermost_heavy_atom_ang": -1.3, "binding_energy_eV": {"r²SCAN": 535.09, "HSE06": 535.12, "PBEsol": 535.21}, "shifts": [{"from": "the substrate's own line", "eV": {"r²SCAN": -0.12, "HSE06": -0.08, "PBEsol": -0.14}, "initial-state_part_in_r²SCAN_eV": -0.15, "final-state_part_in_r²SCAN_eV": 0.03}], "in_r²SCAN": {"bader_charge_without_and_with_the_hole_e": [-1.36, -0.83], "correction_for_the_hole's_images_already_included_eV": 2.56}}, {"line": "Hf 4f7/2", "atom": "Hf9", "which_is": "surface Hf bonded to 6 O, and to N of the species", "atoms_like_it_with_itself": 1, "bond_lengths_ang": {"O": [2.03, 2.11, 2.16, 2.17, 2.18, 2.2], "species N": [2.46]}, "height_over_the_clean_face's_outermost_heavy_atom_ang": -1.5, "binding_energy_eV": {"r²SCAN": 21.43, "HSE06": 21.44, "PBEsol": 21.05}, "shifts": [{"from": "the substrate's own line", "eV": {"r²SCAN": 0.1, "HSE06": 0.14, "PBEsol": 0.08}, "initial-state_part_in_r²SCAN_eV": 0.1, "final-state_part_in_r²SCAN_eV": 0.0}], "in_r²SCAN": {"bader_charge_without_and_with_the_hole_e": [2.65, 2.76], "correction_for_the_hole's_images_already_included_eV": 2.53}}, {"line": "O 1s", "atom": "O10", "which_is": "surface O bonded to Hf, and to Hf of the species", "atoms_like_it_with_itself": 1, "bond_lengths_ang": {"Hf": [2.07], "species Hf": [1.92]}, "hydrogen_bonds": ["accepted from O, 1.90 Å from the H"], "height_over_the_clean_face's_outermost_heavy_atom_ang": 0.0, "binding_energy_eV": {"r²SCAN": 534.95, "HSE06": 534.93, "PBEsol": 535.1}, "shifts": [{"from": "the substrate's own line", "eV": {"r²SCAN": -0.25, "HSE06": -0.26, "PBEsol": -0.25}, "initial-state_part_in_r²SCAN_eV": -0.28, "final-state_part_in_r²SCAN_eV": 0.03}], "in_r²SCAN": {"bader_charge_without_and_with_the_hole_e": [-1.24, -0.75], "correction_for_the_hole's_images_already_included_eV": 2.67}}], "agreement_of_the_functionals": {"shifts_whose_sign_they_agree_on": 7, "shifts_whose_sign_they_disagree_on": 0, "other_shifts_within_0.1_eV_of_zero_in_one_or_more": 5, "their_mean_span": "0.05 eV, or 8% of the shifts' mean size"}, "clean_face's_top_atoms'_binding_energies_in_r²SCAN_eV": ["O bonded to H and Hf, 0.0 Å deep: 535.96", "Hf bonded to 7 O, 1.9 Å deep: 21.28", "Hf bonded to 7 O, 2.2 Å deep: 21.59", "O bonded to H and 2 Hf, 0.6 Å deep: 536.22", "O bonded to 3 Hf, 1.3 Å deep: 534.75", "O bonded to 3 Hf, 1.2 Å deep: 535.15", "Hf bonded to 6 O, 1.9 Å deep: 21.52", "O bonded to 4 Hf, 2.8 Å deep: 535.51", "O bonded to 3 Hf, 2.0 Å deep: 534.75", "O bonded to 3 Hf, 1.7 Å deep: 535.11", "O bonded to 3 Hf, 3.2 Å deep: 535.19"], "structure": {"about": "In Å, with z along the outward normal. The atoms with lines are numbered, and the rest of the species and the slab's nearest atoms follow.", "cell_ang": [[11.87, 0.0, 0.0], [-4.945, 11.033, 0.0], [0.0, 0.0, 26.0]], "atoms": ["Hf1 0.00 0.00 0.00", "O2 1.16 -1.62 -0.52", "N3 0.58 2.11 0.01", "C4 -1.27 -0.75 2.92", "N5 -0.20 -0.51 1.97", "C6 1.94 3.97 1.07", "Hf7 0.83 -1.85 -2.67", "O8 0.41 0.25 -2.15", "Hf9 1.30 2.25 -2.33", "O10 -1.76 0.04 -0.77", "C 1.62 2.48 1.01", "C -0.67 2.90 0.29", "C -1.26 2.77 1.68", "H 2.24 4.35 0.10", "H 1.09 4.55 1.45", "H 2.78 4.13 1.74", "H 1.31 2.14 2.00", "H 2.53 1.93 0.76", "H -1.43 2.60 -0.43", "H -0.47 3.95 0.09", "H -0.60 3.17 2.45", "H -2.19 3.34 1.71", "H -1.49 1.73 1.95", "C -2.62 -0.90 2.25", "C 1.13 -0.67 2.55", "C 1.51 -2.11 2.91", "H -2.89 -0.03 1.66", "H -3.40 -1.06 3.00", "H -2.62 -1.77 1.58", "H -1.31 0.08 3.65", "H -1.07 -1.65 3.51", "H 1.25 -0.02 3.43", "H 1.88 -0.29 1.83", "H 2.56 -2.15 3.24", "H 1.39 -2.76 2.05", "H 0.90 -2.49 3.72", "H 1.84 -2.21 -0.15", "H -2.74 -1.57 -1.02", "O 2.59 3.79 -2.70", "O 0.86 -2.03 -4.70", "Hf -1.71 0.61 -2.76", "O 1.93 -3.63 -2.80", "O 2.84 -1.23 -2.70", "O 2.30 1.28 -3.92", "H 3.61 2.09 -1.04", "O -0.44 -3.43 -2.00", "O -0.47 2.22 -3.56", "O 3.07 1.36 -1.44", "O 0.24 4.14 -2.04", "O -1.38 7.59 -0.78", "O -1.24 -1.35 -3.42", "O 4.40 3.64 -0.80", "O -2.78 2.46 -2.53", "H -2.10 5.84 -1.05", "O -3.68 0.08 -2.76", "H -0.58 7.55 -0.25", "O -3.26 -2.29 -1.43", "O -2.59 5.08 -1.44", "Hf -1.55 4.05 -3.06", "H 5.24 3.59 -0.35", "Hf 1.49 5.62 -2.75"]}, "run_times": ["the ground state of a slab in VASP, in PBEsol and then r²SCAN and then HSE06, with its answer to a field (158 atoms): 3,717 s on 16 vCPUs (Intel Xeon).", "a core hole of a slab in VASP, in PBEsol and then r²SCAN and then HSE06, 10 runs (158 atoms): 1,929 to 4,509 s each on 16 vCPUs (AMD EPYC, Intel Xeon)."]}